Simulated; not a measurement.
{"formula": "Ti2IrPtCu2In2", "space_group": "P-4m2", "property": "plasma frequency and Fermi velocity", "method": {"name": "r²SCAN", "program": "The DFT code and BoltzTraP2 26.3.1", "known_error": "In our tests on 28 metals, its plasma frequencies missed the measured ones by 13% in the median and were mostly too high, most of all in the magnets Fe and FeSn, at 1.7 and 2.6 times the measured."}, "notes": ["BoltzTraP2 interpolated the bands from 168 irreducible k-points. The sums over the Fermi surface are at 300 K, without spin–orbit coupling. The plasma frequency is Drude's, unscreened. All electrons are taken to have one mean free path λ, which isn't calculated. Correlations that make electrons heavier are left out."], "values": {"plasma_frequency_eV": 2.92, "rms_fermi_velocity_1e5_m_per_s": 2.81, "resistivity_times_mean_free_path_1e-16_ohm_m2": 17.0, "lowest_plasma_frequency_eV": 2.82, "highest_plasma_frequency_eV": 2.97, "resistivity_times_mean_free_path_along_best_axis_1e-16_ohm_m2": 16.4, "resistivity_times_mean_free_path_along_worst_axis_1e-16_ohm_m2": 18.2}, "structure": {"cell": {"a": 4.453, "c": 6.314}, "sites": [["Ti", "2g", 0, 0.5, 0.2416], ["Ir", "1a", 0, 0, 0], ["Pt", "1c", 0.5, 0.5, 0.5], ["Cu", "1b", 0.5, 0.5, 0], ["Cu", "1d", 0, 0, 0.5], ["In", "2g", 0, 0.5, 0.7485]], "relaxed_in": "r²SCAN", "starting_structure": "a calculated one from the Open Quantum Materials Database"}, "ground_state": {"method": "r²SCAN", "program": "dft", "energy_above_hull_meV_per_atom": 68, "magnetic_order": "none"}, "notes_on_the_results": {"notes": ["The plasma frequency is 2.97 eV in the ab plane and 2.82 along c, with a root mean square of 2.92. On their own k-mesh, these sums have 0.64 states per eV and atom at the Fermi level.", "The resistivity times λ is 16.4 × 10⁻¹⁶ Ω m² in the ab plane and 18.2 along c, with a harmonic mean of 17.0."]}, "run_times": {"this_property": ["r²SCAN single point with band energies, 2 runs (8 atoms, 392 k-points): 18 s (bands at 72 k-points) and 36 s (bands at 168 k-points) on 4 vCPUs (AMD EPYC).", "r²SCAN single point with band energies (8 atoms, 392 k-points, bands at 320 k-points): 16 s on 16 vCPUs (AMD EPYC).", "BoltzTraP2, band interpolation and Boltzmann transport, 2 runs (8 atoms, 6 bands): 3 s (72 irreducible k-points) and 3 s (168 irreducible k-points) on 4 vCPUs (Intel Xeon).", "Together these used 8.3 vCPU-minutes."]}}